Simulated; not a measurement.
{"formula": "LiN3", "space_group": "C2/m", "property": "relaxed structure and ground state", "method": {"name": "r²SCAN", "program": "VASP 6.6.1", "in_general": "The crystal is relaxed with density functional theory in VASP, a plane-wave PAW code, using r²SCAN, a meta-GGA functional, with spin. DFT starts from a learned potential's guess (PET-MAD or PET-OMat) where that lies near the starting structure, and from the starting structure too where the guess goes far. A few collinear magnetic orders are tried wherever a moment survives, and the relaxation keeps the starting symmetry unless such an order lowers it. All this is at 0 K, for perfectly ordered crystals, without zero-point energy, spin–orbit coupling, a Hubbard U or long-range dispersion forces. VASP gives the energies, forces and stresses, and our own optimiser moves the atoms and the cell, with the stress corrected for the finite cutoff.", "caveats": ["r²SCAN makes azides too stable beside N₂. In our tests without dispersion, 11 metal azides all came out below their measured formation enthalpies (Gray and Waddington, 1956, Proc. R. Soc. Lond. A 235, 106), by 0.5 to 1.1 eV for each N₃ group. So an azide can seem stable though the real one would release energy by giving off N₂."]}, "notes": ["r²SCAN makes azides too stable beside N₂. In our tests without dispersion, 11 metal azides all came out below their measured formation enthalpies (Gray and Waddington, 1956, Proc. R. Soc. Lond. A 235, 106), by 0.5 to 1.1 eV for each N₃ group. So an azide can seem stable though the real one would release energy by giving off N₂."], "structure": {"cell": {"a": 5.549, "b": 3.298, "c": 4.853, "beta": 105.03}, "sites": [["Li", "2a", 0, 0, 0], ["N", "2d", 0, 0.5, 0.5], ["N", "4i", 0.3853, 0, 0.2606]], "relaxed_in": "r²SCAN", "starting_structure": "a calculated one from the Materials Project", "before_relaxation": {"space_group": "C2/m", "cell": {"a": 5.503, "b": 3.269, "c": 4.84, "beta": 104.78}, "sites": [["Li", "2a", 0, 0, 0], ["N", "2d", 0, 0.5, 0.5], ["N", "4i", 0.3846, 0, 0.2592]]}}, "values": {"volume_Å3_per_atom": 10.72, "density_g_per_cm3": 1.9, "formation_energy_eV_per_atom": -0.171, "cohesive_energy_eV_per_atom": 4.15, "band_gap_eV": 4.17, "least_direct_gap_eV": 4.65, "magnetic_order": "none"}, "notes_on_the_results": {"notes": ["Relaxed LiN₃: space group C2/m, 4 atoms in the primitive cell, 10.72 Å³ per atom, 1.90 g/cm³", "Neighbours: Li has 6 N (2 at 2.18 and 4 at 2.27 Å) [LiN₆ octahedron, angles 87 to 93°]. N1 has 2 N at 1.17 Å (180° apart). N2 has 1 N at 1.17 Å and 3 Li (1 at 2.18 and 2 at 2.27 Å). The shortest Li–Li distance is 3.23 Å.", "Formation energy: −0.171 eV per atom, from bcc Li (space group Im-3m) and N₂ molecules.", "Magnetism: no moments survive from a start with parallel spins.", "Band gap (r²SCAN): 4.17 eV, indirect, from the zone-boundary point k = (0, 0, 0.5) to the zone-boundary point k = (1, 0, −0.5). The least direct gap is 4.65 eV, at the zone-boundary point k = (0.5, 0.5, −0.5). Here k is in the reciprocal axes of the conventional cell."]}, "run_times": {"this_calculation": ["VASP, r²SCAN single point, 2 runs (4 atoms): 28 s (108 k-points, spin-polarised, light settings) and 58 s (486 k-points) on 4 vCPUs (AMD EPYC).", "The learned potential PET-OMat, finite-difference Hessian to precondition DFT's relaxation (4 atoms): 10 s on 4 vCPUs (Intel Xeon).", "VASP, r²SCAN relaxation (4 atoms, 108 k-points, 7 steps): 2.2 min on 4 vCPUs (AMD EPYC).", "VASP, r²SCAN single point with band energies (4 atoms, 196 k-points, bands at 478 k-points): 2.6 min on 4 vCPUs (AMD EPYC).", "Together these used 26 vCPU-minutes."]}}